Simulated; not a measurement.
{"formula": "Rb3AlO3", "space_group": "C2/m", "property": "orbital make-up of the electronic states", "method": {"name": "r²SCAN, with Löwdin's projections of the states", "program": "our DFT code", "known_error": "In our tests on 61 crystals, our DFT code and VASP agreed within 0.05 eV on a centre and 1 point on a share nine times in ten, but another choice of orbitals often changes a share by 10 to 60% of itself, and typically moves a centre by 0.1 eV, or by 0.3 for an early metal's d and 0.7 for a metal's p."}, "notes": ["Our DFT code projects the states on free atoms' orbitals, made orthogonal by Löwdin's method, and our own script averages over energy, so counts and shares are approximate.", "A shell's centre is the mean energy of the middle 80% of its filled states, over all its element's atoms, and its marks are the means around their 10% and 90% points. Its count includes its share of the bonds, so a formally empty shell has one too.", "What a shell has below the lowest energy that is counted, as in the 2s bands of N, O and F, is left out, so its count can be short.", "Energies are from the valence-band top, and states are counted down to −12 eV, or −17 for Rb 4p. A shell may have gaps between its marks, so its centre is a mean and needn't be a level. Weight in a distant band can pull a mark far out, and the centre too.", "The shares of the highest filled and the lowest empty state are means over any states that are degenerate with them. Those within 0.3 eV can differ, since a flatter band nearby can outweigh that state.", "These states are calculated without spin–orbit coupling, which would split Rb 4p.", "The remaining notes are on the crystal's structure and ground state.", "The gap in r²SCAN is typically 20 to 30% too narrow, by our tests."], "caution": "Some of these results are doubtful; see the notes after them.", "values": {"filled_shells": {"Rb 4p": {"electrons_per_atom": 5.9, "centre_eV": -10.27, "lower_mark_eV": -10.9, "upper_mark_eV": -9.7}, "Al 3p": {"electrons_per_atom": 0.8, "centre_eV": -2.22, "lower_mark_eV": -5.6, "upper_mark_eV": -0.9}, "O 2p": {"electrons_per_atom": 5.3, "centre_eV": -1.19, "lower_mark_eV": -3.2, "upper_mark_eV": -0.1}}, "shares_within_0.3_eV_of_the_valence_band_top_percent": {"O 2p": 95, "the rest": 5}, "shares_within_0.3_eV_of_the_conduction_band_bottom_percent": {"O 2p": 2, "Al 3p": 1, "the rest": 97}, "shares_of_the_highest_filled_state_percent": {"O 2p": 96, "the rest": 3}, "shares_of_the_lowest_empty_state_percent": {"the rest": 99}}, "structure": {"cell": {"a": 7.27, "b": 11.414, "c": 6.773, "beta": 104.38}, "sites": [["Rb", "4g", 0, 0.1974, 0], ["Rb", "4h", 0, 0.268, 0.5], ["Rb", "4i", 0.3701, 0, 0.1528], ["Al", "4i", 0.1566, 0, 0.6457], ["O", "4i", 0.0979, 0, 0.3662], ["O", "8j", 0.226, 0.3735, 0.2387]], "relaxed_in": "r²SCAN", "starting_structure": "a calculated one from the Materials Project"}, "ground_state": {"method": "r²SCAN", "program": "our DFT code", "energy_above_hull_meV_per_atom": 0, "magnetic_order": "none"}, "notes_on_the_results": {"notes": ["The highest energy at which Rb 4p holds most of the states is −9.52 eV, and the next band begins 5.65 eV above that.", "The rest of the states lies in shells that aren't named, such as most elements' outer s, or in no orbital, as between the atoms. At the conduction-band bottom it is so large that the named shells are a poor description. Most metals' empty p shells aren't projected on, so their neighbours' counts and shares take in part of that weight.", "The remaining notes are on the crystal's structure and ground state.", "Learned potentials relaxed some other structures of this formula and put them higher, and DFT didn't calculate them, so one may still be lower."]}, "run_times": {"this_property": ["Our DFT code, r²SCAN single point with density of states (14 atoms, 100 k-points, 900-point k-mesh for the density of states): 22 s on 16 vCPUs (AMD EPYC)."]}}